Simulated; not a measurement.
{"formula": "SrCuZn11", "space_group": "C2/m", "property": "orbital make-up of the electronic states", "method": {"name": "r²SCAN, with Löwdin's projections of the states", "program": "our DFT code", "known_error": "In our tests on 61 crystals, our DFT code and VASP agreed within 0.05 eV on a centre and 1 point on a share nine times in ten, but another choice of orbitals often changes a share by 10 to 60% of itself, and typically moves a centre by 0.1 eV, or by 0.3 for an early metal's d and 0.7 for a metal's p."}, "notes": ["Our DFT code projects the states on free atoms' orbitals, made orthogonal by Löwdin's method, and our own script averages over energy, so counts and shares are approximate.", "A shell's centre is the mean energy of the middle 80% of its filled states, over all its element's atoms, and its marks are the means around their 10% and 90% points. Its count includes its share of the bonds, so a formally empty shell has one too.", "In our tests against measurement (in arXiv:1505.05245 and arXiv:2007.11150), r²SCAN put the d states of Zn and Cd 1.6 to 3.2 eV too high.", "Energies are from the Fermi level, and states are counted down to −12 eV, or −17 for Zn 3d. A shell may have gaps between its marks, so its centre is a mean and needn't be a level. Weight in a distant band can pull a mark far out, and the centre too.", "Densities of states are of both spins, and are converged to about 5%, except beside narrow peaks and in dips. Those at the Fermi level are averaged over about 0.1 eV, so beside a steep edge they take in its tail.", "The empty d shell of Sr is projected on for the shares, and not for the counts.", "The d shell of Sr is wide enough to take in part of the neighbours' states, so its weight at the Fermi level can be too high."], "caution": "Some of these results are doubtful; see the notes after them.", "structure": {"cell": {"a": 5.025, "b": 12.672, "c": 6.836, "beta": 111.34}, "sites": [["Sr", "2a", 0, 0, 0], ["Cu", "2d", 0, 0.5, 0.5], ["Zn", "2c", 0, 0, 0.5], ["Zn", "4e", 0.25, 0.25, 0], ["Zn", "8j", 0.1126, 0.3866, 0.2329], ["Zn", "8j", 0.1863, 0.1765, 0.3586]], "relaxed_in": "r²SCAN", "starting_structure": "a calculated one from the Alexandria database"}, "values": {"filled_shells": {"Cu 3d": {"electrons_per_atom": 9.8, "centre_eV": -3.39, "lower_mark_eV": -4.2, "upper_mark_eV": -2.6}, "Zn 3d": {"electrons_per_atom": 10.0, "centre_eV": -7.63, "lower_mark_eV": -8.3, "upper_mark_eV": -7.1}}, "states_at_the_fermi_level_per_eV_per_atom": 0.31, "mean_states_per_eV_per_atom_in_ranges_from_the_fermi_level": {"−1.5 to 0 eV": 0.34, "−0.3 to 0 eV": 0.36, "0 to 0.3 eV": 0.25, "0 to 1.5 eV": 0.22}, "shares_at_the_fermi_level_percent": {"Sr 4d": 22, "Cu 3d": 2, "Zn 3d": 2, "the rest": 74}, "states_at_the_fermi_level_per_eV_per_atom_of_its_element": {"Sr 4d": 0.87, "Cu 3d": 0.087, "Zn 3d": 0.008}}, "ground_state": {"method": "r²SCAN", "program": "our DFT code", "energy_above_hull_meV_per_atom": 74, "magnetic_order": "none"}, "notes_on_the_results": {"notes": ["Within 1.5 eV of the Fermi level the density of states, per eV and atom and averaged over about 0.1 eV, is highest (0.38) at −0.75 eV. Within 1.5 eV of the Fermi level it is lowest (0.20) at +1.30 eV.", "The rest of the states lies in shells that aren't named, such as most elements' outer s, or in no orbital, as between the atoms. At the Fermi level it is so large that the named shells are a poor description. Most metals' empty p shells aren't projected on, so their neighbours' counts and shares take in part of that weight."]}, "run_times": {"this_property": ["Our DFT code, r²SCAN single point with density of states, 2 runs (13 atoms, 384 k-points, 2,475-point k-mesh for the density of states): 64 to 74 s each on 16 vCPUs (AMD EPYC).", "Of these, the runs added for the analysis of the shells (methods run: r²SCAN) used 20 vCPU-minutes.", "Of these, the runs added for the analysis of the Fermi level (methods run: r²SCAN) used 17 vCPU-minutes.", "A calculation may also rest on runs that weren't added for it."]}}